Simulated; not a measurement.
{"material": "amorphous La₅₀Ti₅₀", "nominal_atomic_percent": {"La": 50.0, "Ti": 50.0}, "how_its_cells_were_made": "The learned potential PET-MAD-S 1.6 cooled 6 melts of about 100 atoms (starting temperature 1400 to 1500 K) at 11 to 12 K/ps, with its pressure corrected to DFT's, to 45% of their starting temperature, and then to 300 K in a few ps. VASP, in r²SCAN at one k-point, without spin, then relaxed each glass's atoms and volume at 0 K. So fast a quench leaves more disorder than a real glass has, and the composition may really crystallise or unmix.", "caution": "Some of these results are doubtful; see the notes after them.", "cell": "Number 1 of 6. One cell's values scatter about the glass's.", "atoms_in_the_cell": {"La": 50, "Ti": 50}, "structure": {"method": "A learned potential's quench, relaxed in r²SCAN by VASP.", "cubic_cell_side_angstrom": 13.892, "positions_angstrom": {"La": [[12.21, 9.68, 11.07], [2.05, 8.33, 13.0], [8.21, 6.75, 1.01], [9.52, 0.88, 12.64], [6.65, 12.18, 13.33], [9.58, 11.85, 10.6], [7.09, 7.33, 7.51], [6.93, 9.67, 9.81], [6.42, 0.6, 2.19], [6.24, 1.43, 5.77], [12.02, 12.56, 13.47], [5.83, 4.64, 9.42], [11.15, 5.55, 0.02], [6.16, 4.05, 3.28], [10.39, 7.77, 8.45], [3.76, 1.86, 8.23], [8.29, 3.05, 0.94], [9.51, 12.6, 2.09], [3.81, 7.07, 7.87], [3.12, 4.96, 11.9], [2.99, 4.63, 2.59], [8.89, 7.23, 11.25], [7.87, 1.54, 8.98], [2.31, 0.71, 11.11], [1.39, 0.45, 0.66], [3.07, 4.26, 5.78], [4.8, 7.44, 4.2], [0.7, 2.51, 3.49], [12.97, 2.36, 11.94], [9.5, 3.85, 10.85], [5.55, 12.9, 9.72], [13.67, 7.24, 7.73], [8.08, 6.74, 4.41], [12.5, 9.02, 0.85], [13.02, 13.04, 3.02], [1.42, 4.2, 9.21], [11.96, 4.59, 8.54], [1.14, 7.59, 2.47], [11.64, 2.21, 1.65], [1.82, 8.52, 9.8], [9.62, 1.18, 4.58], [13.02, 6.34, 11.34], [1.09, 11.49, 12.39], [4.07, 2.27, 0.61], [6.4, 4.99, 12.74], [9.29, 9.67, 0.14], [8.84, 4.27, 6.71], [5.79, 1.77, 11.89], [0.63, 4.53, 0.06], [4.59, 7.14, 0.85]], "Ti": [[12.77, 9.91, 6.38], [1.57, 11.11, 1.59], [12.93, 7.88, 4.59], [3.28, 12.63, 6.99], [8.26, 10.48, 7.14], [10.61, 7.59, 3.14], [6.46, 9.26, 1.78], [11.78, 3.28, 4.77], [11.28, 5.91, 5.39], [13.2, 1.61, 8.71], [13.85, 12.3, 6.05], [0.24, 5.51, 5.05], [3.57, 10.17, 2.95], [3.48, 1.23, 3.62], [12.94, 13.27, 10.48], [9.89, 4.57, 3.32], [6.21, 12.2, 6.79], [0.83, 10.19, 4.28], [2.12, 12.52, 4.13], [8.2, 12.15, 4.96], [10.8, 0.98, 9.87], [6.41, 8.88, 12.95], [2.6, 11.53, 9.56], [1.78, 8.01, 5.54], [8.7, 9.87, 3.5], [11.7, 10.18, 3.64], [13.69, 11.19, 8.74], [4.26, 10.39, 0.34], [4.36, 10.32, 11.43], [10.73, 10.79, 7.98], [4.49, 10.27, 7.94], [10.24, 9.04, 5.6], [1.08, 13.51, 8.27], [6.35, 11.47, 3.03], [13.89, 3.15, 6.52], [5.8, 4.7, 6.27], [3.92, 12.69, 1.95], [11.88, 13.23, 7.96], [3.67, 10.41, 5.41], [1.64, 10.32, 7.11], [3.83, 12.8, 12.87], [9.11, 13.09, 7.43], [10.87, 1.93, 7.33], [1.79, 0.92, 5.94], [12.43, 5.37, 2.98], [4.84, 7.55, 11.21], [4.68, 12.92, 4.62], [6.47, 9.86, 5.28], [12.84, 0.85, 5.83], [10.91, 11.95, 5.58]]}}, "density": {"method": "The volume that VASP's r²SCAN gave after the learned potential's quench.", "known_error": "Against 31 measured amorphous metals it was 3% high on average, and its root-mean-square error in a change was 9%.", "g_per_cm3": 5.78}, "resistivity": {"method": "Calculated by the Kubo–Greenwood formula, in r²SCAN without spin, by our plane-wave PAW DFT code, at 500 eV on a shifted 3×3×3 mesh. The formula's delta function is broadened to a half-width of 0.1 eV at 1/e of its height. The conductivity is averaged over the axes. The structure is VASP's relaxed one, with no thermal motion, so the temperature enters only by the Fermi function. Spin–orbit coupling, localisation beyond the cell, and a real sample's impurities, voids and surfaces are left out.", "known_error": "It narrowly missed our bar on 93 measured amorphous metals with under 40% of Mn, Fe and Co. It was about 10% low on average, and the root-mean-square error of the logarithm was 26% (32% among films), against 53% for one constant. By a split made afterwards, the 71 that are based on transition metals give 21% against 28%, with 83% of clearly different pairs in the right order, where our bar is 85%. All ten that measure over 300 µΩ cm came out at 0.4 to 0.7 of that. Only one of the 93 held nitrogen, and none was a boride or phosphide of an early transition metal.", "cautions": ["Some of these results are doubtful; see the notes after them."], "at_300_k_microohm_cm": 153.0, "at_other_broadenings_microohm_cm": {"0.05 eV": 157.0, "0.2 eV": 148.0, "0.4 eV": 139.0}, "notes_on_the_results": {"cautions": ["In this cell, the program found no broadening at which the conductivity is level at 300 K.", "Among the checked alloys that were calculated at 100 to 200 µΩ cm, one constant did as well as this method (22%), so a small difference from another such alloy may not be real."]}}, "density_of_states": {"method": "Our sums over the same levels, in r²SCAN without spin, by our plane-wave PAW DFT code, each broadened by exp(−x²/s²) with s = 0.15 eV, and counting both spins.", "known_error": "It wasn't checked against measurements. A measured Sommerfeld coefficient is larger than the bare one, by the electrons' coupling to vibrations and spins.", "at_the_fermi_level_per_ev_and_atom": 1.3}, "notes_on_the_results": {"caution": ["Some or all of this alloy's cells have partly unmixed, into domains about as wide as a cell. So the values can depend on the cell's size, and needn't be a uniform glass's."]}, "run_times": ["r²SCAN ground state and Kubo–Greenwood sums in our DFT code (100 atoms): 829 s on 16 vCPUs (AMD EPYC)."]}